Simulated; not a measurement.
{"defect": "a vacancy of O", "place": "8.8 Å from the electrode's outer plane at interface 2, in the orthorhombic Hf₀.₅Zr₀.₅O₂", "stack": "orthorhombic Hf₀.₅Zr₀.₅O₂ between TiN(111) electrodes with 5.6 more O per nm²", "series": ["A vacancy of O (3-fold in the interior), in a stack of orthorhombic Hf₀.₅Zr₀.₅O₂ between TiN(111) electrodes with 5.6 more O per nm², by its depth", "A vacancy of O in the middle of the oxide, for orthorhombic Hf₀.₅Zr₀.₅O₂ between electrodes, by the electrode"], "model": "The clean cell has 374 atoms and an area of 160 Å², with sides of 15.2 and 10.5 Å. It repeats the electrode and the oxide with no vacuum, so it's a shorted capacitor with two interfaces, whose outer planes of metal are 18.1 Å apart. The electrode is 7 atomic planes of rock-salt TiN(111), ending in Ti. It's strained by +1.6% and +1.3% in the plane, to fit the oxide, which has r²SCAN's lattice. The oxide has 9 O atoms beyond its formula for each interface. Its interior is polarised across the layers, from interface 2 towards interface 1, and its planes of Hf and Zr alternate. From interface 1 to 2, its planes of 12 cations have 20, 24, 25, 24, 24, 24 and 21 O atoms before, between and after them. The oxide's first layer at interface 1 is polarised the other way, which makes a head-to-head wall about 5 Å in, with an extra O atom. The learned potential PET-MAD annealed its faces from 2200 K, with springs that kept the electrode whole and the layers from mixing. r²SCAN took the lowest of 3 such stacks, tried 14 local disturbances on it (none of the last round lowered it by over 0.06 eV), and relaxed its atoms and period. It is one model, and a real interface has many structures. The Zr atoms at the head-to-head wall can trap electrons, which then count in the charge state of a defect beside them.", "method": "Plane-wave PAW DFT, with waves that fade out about a cutoff of 510 eV and end at 561, a shifted 2×2×1 k-mesh and 0.2 eV of Gaussian smearing, extrapolated to none. The meta-GGA r²SCAN and the screened hybrid HSE06 each relaxed all the atoms, and the meta-GGA LAK is a single point on r²SCAN's structures. Each functional's last run had a search for lower electronic states, and a free spin unless a note says otherwise. A hybrid gives the oxide the widest gap of these, and is the least suited to the metal. The learned potential PET-MAD relaxed 8 starts at this site. r²SCAN relaxed 1 of the resulting forms and the unrelaxed site, and then the lowest with its ions moved as for a higher and a lower charge. HSE06 began from r²SCAN's lowest, from any near rival of another charge, from the unrelaxed site, and with those moves if a level lay near the Fermi level. Before r²SCAN's lowest form was chosen, another learned potential relaxed 64 distortions of the best so far, which gave no new form to try. The lattice is the clean stack's. Every formation energy includes r²SCAN's step to a 4×4×1 mesh, which is +0.00 eV. The oxide's band edges are its bulk's in the same functional, lined up by the potential at its inner atoms. The cell is neutral, so any charge on the defect comes from the electrodes, whose Fermi level sets it. Every value is for this cell's 6.3 × 10¹³ defects per cm², with no correction to a lone defect. Inside the oxide that density favours smaller charges, lowers a positive defect's levels and raises a negative one's. No value has vibrations or temperature.", "known_errors": "Against 10 measured barriers for electrons, in stacks with stoichiometric interfaces, HSE06 was 1.34 eV off on average (42% of their size), mostly too low. That failed our check, as it did no better between like cases than predicting no change. Against 8 measured barriers for electrons, in stacks with oxidised interfaces, HSE06 was 0.80 eV off on average (25% of their size), mostly too low. That failed our check, as it did no better between like cases than predicting no change. A defect's shift of the barrier had the measured sign in 9 of 9 cases in HSE06, as a median over sites, though 7 of those medians were under 0.1 eV. No formation energy or size of a shift was checked. Where this model's barriers differ from a real gate's, a defect inside the oxide can take another charge there, and its energy differs by about its charge times that. In r²SCAN, doubling the cell's area (at one k-point) lowered the formation energies of charged defects inside the oxide by 0.07 to 0.21 eV in HfO₂ (four cases, averaging 3.5% of their mean size) and by 0.4 to 0.5 eV in SiO₂ (three, 23%). It moved two in amorphous Al₂O₃ by −0.1 and +0.7 eV, the second of which had rebuilt the small cell's glass, and two at an interface by up to 0.06 eV. A harder search, from other random starts, agreed within 0.02 eV in 22 of 23 sampled cases, and lowered one O vacancy in a glass by 1.4 eV (23%). Both used only PET-MAD. Further starts from another learned potential lowered 5 of 50 cases by over 0.1 eV, by a median of 0.4 eV (19%) and up to 4.8, and the method says whether this case had those. No search annealed, so a lower form can still be missed, above all in a glass.", "notes": ["In LAK and r²SCAN the oxide's inner atoms hold a little charge at the Fermi level, in the tails of the electrode's states or in states of their own.", "The clean oxide has filled states of its own in its gap, 1.1 eV under the Fermi level in r²SCAN.", "With a free spin HSE06 makes a false magnet of this electrode (0.19 μB on its average atom), which its values here include."], "conventions": "A formation energy exchanges atoms with O₂ molecules. Edges and peaks count from the Fermi level, and the near atoms' places from the defect, with z rising through the oxide from interface 1 to 2. The barrier runs from the Fermi level to the oxide's conduction edge, and HSE06's is for its own relaxed stack. The bands' shift fades towards a far electrode because the two are shorted. A peak is one in the density of Kohn–Sham states on the oxide's atoms near the defect, between −5 and +2.8 eV, and isn't a charge transition level. An orbital of both spins that lay wholly on those atoms would count as two states. The defect's charge state counts from the clean site, and is inferred from the count of electrons, the spin and the electrode's gain of Bader electrons, where those agree. Other charge states are given if they were found within 0.7 eV in r²SCAN, or 0.35 in HSE06. The electrode's gain is a tenth to four fifths of the charge, since the oxide's polarisation offsets part of it, and its outer layer can take part. The energy of moving this site's O atom elsewhere is the vacancy's formation energy plus that of the O in its new place, in a separate cell with r²SCAN's structure, so the two don't interact. A negative scavenging energy means that the electrode's interior would take it. An O that is added at the interface often takes another's site and pushes that one along it or into the oxide, so its energy depends on this model's structure.", "the_site_in_the_clean_stack_in_r²SCAN": [{"atom": "O260", "bonds_angstrom": ["Zr 2.04", "Hf 2.15", "Zr 2.18"], "bader_charge": -1.34}], "formation_energy_eV": {"HSE06": 6.39, "LAK": 6.54, "r²SCAN": 6.62}, "inferred_charge_state": {"HSE06": "0", "LAK": "0", "r²SCAN": "0"}, "scavenging_energies_eV": {"between the electrode's inner atoms": {"HSE06": 7.48, "LAK": 8.01, "r²SCAN": 7.75}, "in a vacancy of N that the electrode already has": {"HSE06": 1.94, "LAK": 1.7, "r²SCAN": 1.69}}, "moving_its_O_to_the_nearer_interface_eV": {"HSE06": 2.55, "LAK": 2.81, "r²SCAN": 2.79}, "electron_barrier_of_the_clean_interface_eV": {"HSE06": 1.03, "LAK": 0.74, "r²SCAN": 0.75}, "agreement_of_the_functionals": {"formation_energy": "the same sign in all, with a spread of 0.23 eV, or 4% of its mean size"}, "relaxed_structure": {"HSE06": {"bonds_angstrom": {"Zr272": {"O296": 2.06, "O284": 2.12, "O259": 2.15, "O246": 2.17, "O248": 2.27, "O281": 2.42}, "Hf236": {"O224": 2.05, "O238": 2.11, "O241": 2.15, "O206": 2.25, "O223": 2.26, "O202": 2.27, "O188": 2.31}, "Zr271": {"O257": 1.99, "O295": 2.08, "O241": 2.1, "O273": 2.14, "O278": 2.24, "O237": 2.34}}, "distances_across_the_vacancy_angstrom": {"Hf236–Zr271": {"now": 3.47, "clean": 3.45}, "Zr272–Zr271": {"now": 3.67, "clean": 3.69}, "Zr272–Hf236": {"now": 3.84, "clean": 3.83}}, "largest_move_of_a_host_atom_angstrom": {"within 5 Å": 0.08, "beyond": 0.02}, "near_atoms_angstrom": {"Zr272": [-1.61, 0.84, 0.91], "Hf236": [1.11, 0.5, -1.79], "Zr271": [0.98, -1.76, 0.84], "O241": [2.26, -0.77, -0.5], "O257": [-0.68, -2.59, 0.13], "O259": [-0.67, 2.62, 0.14], "O295": [-0.11, -1.1, 2.49], "O224": [-0.64, 1.49, -2.2], "O238": [2.02, 1.85, -0.45], "O248": [-2.69, -0.7, -0.34], "O223": [-0.19, -1.14, -2.63], "O296": [-0.65, 1.5, 2.61], "Hf234": [-1.72, -2.08, -1.6], "O278": [2.35, -0.48, 2.08], "O284": [-2.73, -0.42, 2.19], "Zr264": [3.35, 0.88, 0.86], "Hf308": [1.03, 0.57, 3.38], "O246": [-3.03, 1.92, -0.33], "O206": [2.57, -0.72, -2.97], "O237": [2.04, -3.42, -0.43], "O188": [0.84, 0.45, -4.08], "O202": [2.07, 2.2, -2.94], "O273": [1.99, -3.11, 2.14], "O281": [-3.06, 2.22, 2.26]}}, "r²SCAN": {"bonds_angstrom": {"Zr272": {"O296": 2.07, "O284": 2.13, "O259": 2.16, "O246": 2.19, "O248": 2.25, "O281": 2.45}, "Hf236": {"O224": 2.04, "O238": 2.11, "O241": 2.15, "O223": 2.25, "O202": 2.25, "O206": 2.26, "O188": 2.29}, "Zr271": {"O257": 1.99, "O295": 2.08, "O241": 2.11, "O273": 2.14, "O278": 2.25, "O237": 2.31}}, "distances_across_the_vacancy_angstrom": {"Hf236–Zr271": {"now": 3.47, "clean": 3.45}, "Zr272–Zr271": {"now": 3.66, "clean": 3.69}, "Zr272–Hf236": {"now": 3.83, "clean": 3.83}}, "largest_move_of_a_host_atom_angstrom": {"within 5 Å": 0.09, "beyond": 0.04}}}, "electrons": {"HSE06": {"oxide_edges_nearest_the_defect_in_the_clean_stack_eV": {"valence": -4.8, "conduction": 0.77}, "those_edges_as_the_layer_of_defects_shifts_them_eV": {"valence": -4.79, "conduction": 0.77}, "peaks_that_it_adds_in_that_gap": [{"eV": -1.22, "state": "filled", "states_on_the_near_atoms": 1.8, "mostly_on": ["Zr272", "Hf236", "Zr271"]}], "bader_electrons_gained_by_the_electrode": 0.0, "bader_charges": {"Zr272": 2.16, "Hf236": 2.46, "Zr271": 2.46}, "their_changes_from_the_clean_stack": {"Zr272": -0.58, "Hf236": -0.32, "Zr271": -0.28}, "spin_on_the_near_atoms_muB": 0.0, "shift_of_the_oxide's_bands_eV_by_distance_from_that_interface": {"4 Å": 0.0, "6 Å": 0.01, "9 Å": 0.01, "12 Å": 0.01, "15 Å": 0.01}}, "LAK": {"oxide_edges_nearest_the_defect_in_the_clean_stack_eV": {"valence": -4.14, "conduction": 0.44}, "those_edges_as_the_layer_of_defects_shifts_them_eV": {"valence": -4.13, "conduction": 0.45}, "peaks_that_it_adds_in_that_gap": [{"eV": -1.05, "state": "filled", "states_on_the_near_atoms": 1.8, "mostly_on": ["Zr272", "Hf236", "Zr271"]}], "bader_electrons_gained_by_the_electrode": 0.0, "bader_charges": {"Zr272": 2.1, "Hf236": 2.47, "Zr271": 2.47}, "their_changes_from_the_clean_stack": {"Zr272": -0.63, "Hf236": -0.31, "Zr271": -0.26}, "spin_on_the_near_atoms_muB": 0.0, "shift_of_the_oxide's_bands_eV_by_distance_from_that_interface": {"4 Å": 0.0, "6 Å": 0.01, "9 Å": 0.01, "12 Å": 0.01, "15 Å": 0.01}}, "r²SCAN": {"oxide_edges_nearest_the_defect_in_the_clean_stack_eV": {"valence": -4.0, "conduction": 0.46}, "those_edges_as_the_layer_of_defects_shifts_them_eV": {"valence": -3.99, "conduction": 0.46}, "peaks_that_it_adds_in_that_gap": [{"eV": -0.9, "state": "filled", "states_on_the_near_atoms": 1.7, "mostly_on": ["Zr272", "Hf236", "Zr271"]}], "bader_electrons_gained_by_the_electrode": 0.01, "bader_charges": {"Zr272": 2.13, "Hf236": 2.41, "Zr271": 2.42}, "their_changes_from_the_clean_stack": {"Zr272": -0.56, "Hf236": -0.32, "Zr271": -0.27}, "spin_on_the_near_atoms_muB": 0.0, "shift_of_the_oxide's_bands_eV_by_distance_from_that_interface": {"4 Å": 0.0, "6 Å": 0.01, "9 Å": 0.01, "12 Å": 0.01, "15 Å": 0.01}}}, "run_times": ["search of the defect's forms with the learned potential PET-MAD, 5 runs (373 to 375 atoms): 227 to 736 s each on 16 vCPUs (AMD EPYC, Intel Xeon).", "relaxation with r²SCAN, 17 runs (373 to 375 atoms): 123 to 3,282 s each on 32 vCPUs (AMD EPYC, Intel Xeon).", "single point with r²SCAN, 12 runs (373 to 375 atoms): 703 to 1,711 s each on 32 vCPUs (AMD EPYC).", "relaxations with a learned potential, and not DFT, 5 runs (373 to 375 atoms): 8 to 13 s each on one shared H100.", "single point with HSE06, 5 runs (374 to 375 atoms): 131 to 2,319 s each on one H200.", "relaxation with HSE06, 4 runs (373 to 374 atoms): 250 to 435 s each on one H200.", "single point with HSE06, 3 runs (373 to 374 atoms): 145 to 605 s each on one H100.", "single point with LAK, 6 runs (373 to 375 atoms): 1,137 to 2,050 s each on 32 vCPUs (AMD EPYC).", "survey of an interstitial's places with the learned potential PET-MAD, 2 runs (375 atoms): 207 to 281 s each on 16 vCPUs (AMD EPYC, Intel Xeon).", "single point with PBEsol, 5 runs (373 to 375 atoms): 508 to 1,277 s each on 32 vCPUs (AMD EPYC)."]}